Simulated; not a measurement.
{"formula": "La2OS2", "space_group": "Cmc2_1", "property": "orbital make-up of the electronic states", "method": {"name": "r²SCAN, with Löwdin's projections of the states", "program": "our DFT code", "known_error": "In our tests on 61 crystals, our DFT code and VASP agreed within 0.05 eV on a centre and 1 point on a share nine times in ten, but another choice of orbitals often changes a share by 10 to 60% of itself, and typically moves a centre by 0.1 eV, or by 0.3 for an early metal's d and 0.7 for a metal's p."}, "notes": ["Our DFT code projects the states on free atoms' orbitals, made orthogonal by Löwdin's method, and our own script averages over energy, so counts and shares are approximate.", "A shell's centre is the mean energy of the middle 80% of its filled states, over all its element's atoms, and its marks are the means around their 10% and 90% points. Its count includes its share of the bonds, so a formally empty shell has one too.", "What a shell has below the lowest energy that is counted, as in the 2s bands of N, O and F, is left out, so its count can be short.", "Energies are from the valence-band top, and states are counted down to −12 eV. A shell may have gaps between its marks, so its centre is a mean and needn't be a level. Weight in a distant band can pull a mark far out, and the centre too.", "The shares of the highest filled and the lowest empty state are means over any states that are degenerate with them. Those within 0.3 eV can differ, since a flatter band nearby can outweigh that state.", "The rest of the states lies in shells that aren't named, such as most elements' outer s, or in no orbital, as between the atoms. Most metals' empty p shells aren't projected on, so their neighbours' counts and shares take in part of that weight.", "The d shell of La is wide enough to take in part of the neighbours' states, so its weight in the filled states can be too high.", "The f shell of La is empty in the free atom, so its count is mixed in from other states, and its weight in the filled states depends much on the projection.", "r²SCAN puts the empty f levels of La too low, so their share of the lowest empty states can be too high.", "The remaining notes are on the crystal's structure and ground state.", "The gap in r²SCAN is typically 20 to 30% too narrow, by our tests."], "caution": "The crystal's structure or ground state is in some doubt; see the notes after the results.", "values": {"filled_shells": {"La 5d": {"electrons_per_atom": 1.5, "centre_eV": -2.28, "lower_mark_eV": -8.0, "upper_mark_eV": -0.8}, "La 4f": {"electrons_per_atom": 0.2, "centre_eV": -1.18, "lower_mark_eV": -3.3, "upper_mark_eV": -0.2}, "O 2p": {"electrons_per_atom": 4.7, "centre_eV": -1.92, "lower_mark_eV": -2.9, "upper_mark_eV": -0.7}, "S 3p": {"electrons_per_atom": 4.7, "centre_eV": -1.28, "lower_mark_eV": -2.6, "upper_mark_eV": -0.2}}, "shares_within_0.3_eV_of_the_valence_band_top_percent": {"S 3p": 76, "O 2p": 11, "La 5d": 5, "La 4f": 4, "the rest": 3}, "shares_within_0.3_eV_of_the_conduction_band_bottom_percent": {"La 5d": 69, "La 4f": 15, "S 3p": 8, "O 2p": 1, "the rest": 7}, "shares_of_the_highest_filled_state_percent": {"S 3p": 77, "O 2p": 12, "La 4f": 4, "La 5d": 4, "the rest": 3}, "shares_of_the_lowest_empty_state_percent": {"La 5d": 72, "La 4f": 13, "S 3p": 8, "the rest": 7}}, "structure": {"cell": {"a": 4.094, "b": 15.524, "c": 7.29}, "sites": [["La", "4a", 0, 0.0554, 0], ["La", "4a", 0, 0.3373, 0.097], ["O", "4a", 0, 0.0949, 0.6653], ["S", "4a", 0, 0.298, 0.4837], ["S", "4a", 0, 0.4601, 0.8024]], "relaxed_in": "r²SCAN", "starting_structure": "a calculated one from the Alexandria database"}, "ground_state": {"method": "r²SCAN", "program": "our DFT code", "energy_above_hull_meV_per_atom": 29, "magnetic_order": "none"}, "notes_on_the_results": {"notes": ["The remaining notes are on the crystal's structure and ground state.", "The crystal lies 29 meV per atom above another structure of this formula, one from the Materials Project in space group P2_1/c."]}, "run_times": {"this_property": ["Our DFT code, r²SCAN single point with density of states (10 atoms, 196 k-points, 1,568-point k-mesh for the density of states): 52 s on 16 vCPUs (AMD EPYC)."]}}